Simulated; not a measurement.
{"formula": "FeH", "space_group": "P6_3/mmc", "property": "Bader charges", "method": {"name": "r²SCAN, with Bader's analysis of the density", "program": "our DFT code", "known_error": "In our tests on over 100 crystals, our DFT code's and VASP's mean charges of an element differed by 0.01 e in the median, and by about 0.3 e at most, in perchlorates, where our DFT code's match a calculation with all the electrons."}, "notes": ["A Bader charge is not an oxidation state: in a salt it's usually smaller, and in an alloy it also counts how the atoms share the space.", "Our own script averages the atoms' charges, and gives any maximum of the density on a bond between two like atoms of a non-metal or metalloid to those atoms.", "Electrons between the atoms, as in an electride, count as an atom's unless the density has a maximum there.", "The remaining notes are on the crystal's structure and ground state.", "r²SCAN can give a metal moments that are too large, or that the real one lacks, and can choose the wrong order.", "r²SCAN puts the magnetic metals Cr, Fe and Co too low in energy beside many of their compounds, so this crystal's energy above the hull may be too high."], "caution": "The crystal's structure or ground state is in some doubt; see the notes after the results.", "structure": {"cell": {"a": 2.632, "c": 9.127}, "sites": [["Fe", "2a", 0, 0, 0], ["Fe", "2c", "1/3", "2/3", 0.25], ["H", "4f", "1/3", "2/3", 0.6221]], "relaxed_in": "r²SCAN", "starting_structure": "a calculated one from the Open Quantum Materials Database"}, "values": {"mean_charges_e": {"Fe": 0.45, "H": -0.45}, "mean_basin_volumes_Å3": {"Fe": 10.1, "H": 3.6}}, "ground_state": {"method": "r²SCAN", "program": "our DFT code", "energy_above_hull_meV_per_atom": 71, "magnetic_order": "ferromagnetic"}, "notes_on_the_results": {"notes": ["The remaining notes are on the crystal's structure and ground state.", "Another structure of this formula, one from the Materials Project in space group Fm-3m, lies 11 meV per atom below the crystal."]}, "run_times": {"this_property": ["Our DFT code, r²SCAN single point with Bader charges (8 atoms, 2,166 k-points, spin-polarised): 42 s on 4 vCPUs (AMD EPYC)."]}}